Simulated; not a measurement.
{"formula": "Tl2RhBr6", "space_group": "Fm-3m", "property": "plasma frequency and Fermi velocity", "method": {"name": "r²SCAN+rVV10", "program": "The DFT code and BoltzTraP2 26.3.1", "known_error": "In our tests on 28 metals, its plasma frequencies missed the measured ones by 13% in the median and were mostly too high, most of all in the magnets Fe and FeSn, at 1.7 and 2.6 times the measured."}, "notes": ["BoltzTraP2 interpolated the bands from 84 irreducible k-points. The sums over the Fermi surface are at 300 K, without spin–orbit coupling. The plasma frequency is Drude's, unscreened. All electrons are taken to have one mean free path λ, which isn't calculated. Correlations that make electrons heavier are left out.", "These are the figures of the magnetic order that is given, and can change much with that order.", "The remaining notes are on the crystal's structure and ground state.", "Without a U, r²SCAN+rVV10 can turn an insulating oxide or halide with moments into a metal.", "The magnetic orders were compared without spin–orbit coupling, which is strong on Rh, and can change which is lowest.", "r²SCAN+rVV10 can give a metal moments that are too large, or that the real one lacks, and can choose the wrong order."], "caution": "The crystal's structure or ground state is in some doubt; see the notes after the results.", "structure": {"cell": {"a": 10.082}, "sites": [["Tl", "8c", 0.25, 0.25, 0.25], ["Rh", "4a", 0, 0, 0], ["Br", "24e", 0.2443, 0, 0]], "relaxed_in": "r²SCAN+rVV10", "starting_structure": "a calculated one from the Alexandria database"}, "values": {"plasma_frequency_eV": 1.3, "rms_fermi_velocity_1e5_m_per_s": 1.57, "resistivity_times_mean_free_path_1e-16_ohm_m2": 48.1, "spin_polarisation_of_current_percent": -100}, "ground_state": {"method": "r²SCAN+rVV10", "program": "dft", "energy_above_hull_meV_per_atom": 39, "magnetic_order": "ferromagnetic"}, "notes_on_the_results": {"notes": ["The mean plasma frequency is 0.05 eV for the majority spin and 1.30 eV for the minority spin, which add in squares. In these sums the two spins have 0.00 and 0.74 states per eV and atom. With one relaxation time, the current's spin polarisation is 100%, in favour of the minority spin.", "The remaining notes are on the crystal's structure and ground state.", "The Rh ions lie on a symmetry axis and, by a rough count from the net moment, may have their d level partly filled. Uniform strains that split it led to no clearly lower state, but no run started from a Jahn–Teller distortion that alternates from ion to ion. So r²SCAN+rVV10 could have missed a gap that needs such a distortion, or an order of the orbitals or charges."]}, "run_times": {"this_property": ["r²SCAN+rVV10 single point with band energies, 5 runs (9 atoms, 8×8×8 k-mesh, spin-polarised): from 5 s (bands at 35 k-points) to 23 s (bands at 320 k-points) on 16 vCPUs, summing to 62 s.", "BoltzTraP2, band interpolation and Boltzmann transport, 3 runs (9 atoms): from 4 s (10 bands, 20 irreducible k-points) to 4 s (11 bands, 84 irreducible k-points) on 4 vCPUs (Intel Xeon), summing to 12 s.", "Together these used 17 vCPU-minutes."]}}